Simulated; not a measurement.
{"formula": "Cu2ZnSiS4", "space_group": "Pmn2_1", "property": "the gap and the moments in a hybrid functional", "method": {"name": "a hybrid functional, starting from the crystal as relaxed in r²SCAN", "program": "dft", "settings": {"hybrid": "r2SCAN0"}, "run_in": "r²SCAN0", "as_run": ["The DFT code calculated the crystal as relaxed in r²SCAN, with no atom moved, in r²SCAN0, which has 25% exact exchange at every range, with the rest of exchange and correlation from r²SCAN."], "in_general": "Bands and any moments are made self-consistent in the hybrid from the ground state's magnetic order, with atoms held and without spin–orbit coupling. The less a crystal screens, the more exact exchange it needs. In our tests against 125 nonmagnetic solids' measured gaps, HSE06 was mostly nearer where PBE0 gave under 5 eV, which averaged 0.5 too wide. PBE0 was nearer above. Beyond 6.5 eV both fell short. The DFT code gives the levels and the moments, and our own scripts find the band edges among them."}, "notes": ["The DFT code calculated the crystal as relaxed in r²SCAN, with no atom moved, in r²SCAN0, which has 25% exact exchange at every range, with the rest of exchange and correlation from r²SCAN."], "structure": {"cell": {"a": 7.311, "b": 6.41, "c": 6.116}, "sites": [["Cu", "4b", 0.248, 0.1717, 0], ["Zn", "2a", 0, 0.3483, 0.4908], ["Si", "2a", 0, 0.6702, 0.9897], ["S", "2a", 0, 0.3553, 0.8738], ["S", "2a", 0, 0.6804, 0.3405], ["S", "4b", 0.2371, 0.8341, 0.8712]], "relaxed_in": "r²SCAN", "starting_structure": "a measured one from the Crystallography Open Database"}, "values": {"band_gap_by_r²SCAN0_in_eV": 3.63}, "notes_on_the_results": {"notes": ["Band gap (r²SCAN0): 3.63 eV, direct, at Γ. r²SCAN's own gap is 1.79 eV, and direct."]}, "run_times": {"this_calculation": ["r²SCAN0 single point with band energies (16 atoms, 36 k-points, bands at 2 k-points): 25 s on 16 vCPUs (AMD EPYC)."]}}